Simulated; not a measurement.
{"formula": "Ca3Al2Si3O12", "space_group": "Ia-3d", "property": "sound speeds, the Debye temperature, and rough estimates of the thermal conductivity", "method": {"name": "Christoffel's equation for sound, starting from the crystal as relaxed in PBEsol", "program": "dft", "run_in": "PBEsol", "by_quantity": ["Debye temperature, longitudinal speed of sound, transverse speed of sound: PBEsol, from the elastic constants"], "in_general": "The elastic constants, from strained cells in the ground state's own method, give the speeds and the Debye temperature. Cahill's model gives the conductivity of a glass, and Slack's formula a rough one for the crystal, with no scattering calculated and the anharmonicity guessed from Poisson's ratio. In our test on 51 measured crystals, with r²SCAN's elastic constants, Slack's was typically off by a factor of 2.6, either way. The ground state's own program gives the stresses. Our own scripts fit the elastic constants to them, and apply the published formulas."}, "structure": {"cell": {"a": 11.839}, "sites": [["Ca", "24c", 0.125, 0, 0.25], ["Al", "16a", 0, 0, 0], ["Si", "24d", 0.375, 0, 0.25], ["O", "96h", 0.0377, 0.0458, 0.6511]], "relaxed_in": "PBEsol", "starting_structure": "a measured one from the Crystallography Open Database"}, "values": {"longitudinal_sound_speed_of_a_polycrystal_in_km/s": 9.09, "shear_sound_speed_of_a_polycrystal_in_km/s": 5.3, "Debye_mean_of_the_sound_speeds_in_km/s": 5.88, "highest_sound_speed_in_any_direction_in_km/s": 9.23, "lowest_sound_speed_in_any_direction_in_km/s": 5.18, "acoustic_impedance_of_a_polycrystal_in_MRayl": 32.8, "Debye_temperature_from_the_elastic_constants_in_K": 803, "least_lattice_thermal_conductivity_at_300_K_by_Cahill's_model_in_W/(m_K)": 1.58, "lattice_thermal_conductivity_at_300_K_by_Slack's_formula_in_W/(m_K)": 6.9}, "notes_on_the_results": {"notes": ["Sound, from the elastic constants by the DFT code's PBEsol: in a polycrystal 9.09 km/s lengthwise and 5.30 in shear, from a bulk modulus of 163 GPa, a shear modulus of 101 GPa and a density of 3.61 g/cm³. Its acoustic impedance is 32.8 MRayl.", "The three waves' speeds in km/s are 9.23, 5.18 and 5.18 along a. Over all directions they range from 5.18 to 9.23.", "Debye temperature: 803 K, from a mean speed of 5.88 km/s, which is over the single crystal's directions and weights the slowest waves most.", "Cahill's model gives 1.58 W/(m K) at 300 K for the conductivity that its lattice would have as a glass, which is roughly the least that it could have.", "Slack's formula gives 6.9 W/(m K) at 300 K, for 80 atoms in the primitive cell and a Grüneisen parameter of 1.46, which is only guessed from Poisson's ratio, 0.24. No scattering of phonons was calculated."]}, "run_times": {"this_calculation": ["PBEsol relaxation in a fixed cell for the elastic constants, 2 runs (80 atoms, 3×3×3 k-mesh, 4 steps): 28 to 99 s each on 16 vCPUs."]}}